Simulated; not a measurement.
{"formula": "Li2CeNpS4", "space_group": "P2/m", "property": "relaxed structure and formation energy", "method": {"name": "r²SCAN", "program": "dft", "known_error": "On compounds of Pa to Cm in our tests, with or without rVV10, it missed over 50 measured formation enthalpies by 0.07 to 0.08 eV per atom and 147 volumes by 2.2% on average."}, "notes": ["A learned potential took the relaxation's first steps, and DFT finished it. No distortion of lower symmetry was looked for, except any that an order of spins or orbitals brings, so the crystal may be unstable against one.", "The values with spin–orbit coupling rest on a further run, with no atom moved and the spins started along c. All the others leave it out. With Pa to Cm we haven't tested the coupling's effect on the formation energy against measurement, and it can differ much between functionals and between programs.", "The hull is built from a list of measured and predicted phases of these elements, in the same method. Most of those were relaxed by a learned potential and then loosely by DFT, which in a few left the potential's cell as it was.", "In our tests the cohesive energies of Th to Cm missed by up to 1 eV per atom.", "A label such as Li1 counts that element's sites, in the structure's order.", "The formation energy is relative to bcc Li, fcc Ce, α-Np and orthorhombic S₈.", "Our list of phases has no other structure of this formula, so none was compared.", "r²SCAN leaves the 4f electron of trivalent Ce at the Fermi level, which can make an insulator a metal. A partly filled 4f shell has several states in r²SCAN, and a calculation can end in one that is up to 0.1 eV per atom above the lowest.", "A partly filled 5f shell has several states in r²SCAN, and a calculation can end in one that is up to 0.1 eV per atom above the lowest, with another gap and another ranking of the magnetic orders.", "The moments on neptunium are the spins alone, without the orbital moment, which opposes the spin and is usually as large or larger. The real moments on neptunium, and their order, may be quite different, or they may vanish.", "Neptunium has no stable isotope, so this crystal is radioactive.", "r²SCAN can choose the wrong magnetic order, or give one to a crystal that really has none.", "The moment on Ce is the spin alone, without the orbital moment, which opposes the spin and is usually larger."], "values": {"formation_energy_eV_per_atom": -1.973, "energy_above_hull_meV_per_atom": 37, "cohesive_energy_eV_per_atom": 4.89, "band_gap_eV": 0.58, "gap_is_direct": false, "least_direct_gap_eV": 0.59, "density_g_per_cm3": 4.85, "volume_Å3_per_atom": 22.21, "magnetic_order": "antiferromagnetic", "kind_of_order_is_decided_in_this_method": true, "net_moment_μB_per_formula_unit": 0.0, "formation_energy_with_spin_orbit_eV_per_atom": -1.949, "band_gap_with_spin_orbit_eV": 0.51, "dimensions_of_bonding": 3, "is_polar": false, "nearest_neighbours_Å": {"Li–S": 2.78, "Np–S": 2.82, "Ce–S": 2.84}, "neighbours": {"Li1": "6 S at 2.81 Å [LiS₆ octahedron, angles 86 to 94°]", "Li2": "6 S at 2.78 Å [LiS₆ octahedron, angles 86 to 94°]", "Ce": "6 S (4 at 2.84 and 2 at 2.85 Å) [CeS₆ octahedron]", "Np": "6 S at 2.82 Å [NpS₆ octahedron]", "S1": "3 Li (2 at 2.78 and 1 at 2.81 Å), 1 Np at 2.82 Å and 2 Ce at 2.84 Å", "S2": "3 Li (1 at 2.78 and 2 at 2.81 Å), 2 Np at 2.82 Å and 1 Ce at 2.85 Å"}, "shortest_distances_of_other_pairs_Å": {"Li–Ce": 3.89, "Li–Np": 3.89}, "lowest_mixture_of_other_formulas": [{"formula": "LiCeS2", "space_group": "Pnma", "share_of_atoms": 0.5, "formation_energy_eV_per_atom": -2.09, "structure_is_by_analogy": true}, {"formula": "Np2S3", "space_group": "Pnma", "share_of_atoms": 0.312, "formation_energy_eV_per_atom": -2.181, "structure_is_from": "the Materials Project"}, {"formula": "Li2S", "space_group": "Fm-3m", "share_of_atoms": 0.188, "formation_energy_eV_per_atom": -1.511, "structure_is_from": "the Materials Project"}], "energy_above_that_mixture_meV_per_atom": 37}, "structure": {"cell": {"a": 6.624, "b": 4.069, "c": 7.046, "beta": 110.7}, "sites": [["Li", "1a", 0, 0, 0], ["Li", "1f", 0, 0.5, 0.5], ["Ce", "1e", 0.5, 0.5, 0], ["Np", "1g", 0.5, 0, 0.5], ["S", "2m", 0.2438, 0, 0.7448], ["S", "2n", 0.2457, 0.5, 0.2521]], "relaxed_in": "r²SCAN", "before_relaxation": {"source": "a calculated one from the Alexandria database", "left_out_as_compressed": true, "compared_with": "the relaxed cell, which is over 3% larger"}}, "notes_on_the_results": {"notes": ["Through its 6 S, Li1 shares edges with 6 Li, 4 Ce and 2 Np, and corners with 6 Np. Through its 6 S, Li2 shares edges with 6 Li, 2 Ce and 4 Np, and corners with 6 Ce. Through its 6 S, Ce shares edges with 6 Li, 2 Ce and 4 Np, and corners with 6 Li. Through its 6 S, Np shares edges with 6 Li, 4 Ce and 2 Np, and corners with 6 Li.", "Its gap is called direct or indirect in the zone of the magnetic cell, which is twice as large as the crystal's primitive cell and folds its bands. r²SCAN puts the filled 5f levels of neptunium too high and the empty ones too low, so the real gap may be much wider than r²SCAN's.", "Spin–orbit coupling changes the gap by at most a third, and on average narrows the direct gaps by under a third of the least one, so the bands are taken not to be inverted by it."]}, "run_times": {"relaxation_and_ground_state": ["The learned potential PET-OMat, first guess at the structure, which DFT may not use (8 atoms): 8 s on 4 vCPUs (AMD EPYC).", "r²SCAN single point, 6 runs (8 atoms, spin-polarised): from 74 s (96 k-points, light settings) to 3.0 min (120 k-points, light settings) on 4 vCPUs (Intel Xeon), summing to 11 min.", "r²SCAN single point, 12 runs (spin-polarised): from 35 s to 3.2 min (both of those: 16 atoms, 60 k-points, light settings) on 16 vCPUs (Intel Xeon), summing to 23 min.", "r²SCAN relaxation, 6 runs (spin-polarised): from 1.8 min (8 atoms, 224 k-points, 4 steps) to 10 min (16 atoms, 60 k-points, 8 steps) on 16 vCPUs, summing to 28 min.", "r²SCAN relaxation, with its SCF unconverged (16 atoms, 60 k-points, spin-polarised): 81 s on 16 vCPUs (Intel Xeon).", "r²SCAN single point with band energies, 3 runs (16 atoms, spin-polarised): from 2.8 min (36 k-points, bands at 11 k-points) to 6.0 min (120 k-points, bands at 31 k-points) on 16 vCPUs (Intel Xeon), summing to 14 min.", "r²SCAN+SOC single point with band energies, 2 runs (16 atoms, 36 k-points): 4.9 min (bands at 11 k-points) and 17 min (with a search for the band edges over many further k-points) on 16 vCPUs (Intel Xeon).", "Together these used 24 vCPU-hours."]}}